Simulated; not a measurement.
{"formula": "PdTeO4", "space_group": "C2/c", "property": "refractive index and optical absorption", "method": {"name": "r²SCAN by independent particles, moved to HSE06's gap, without excitons, local fields, phonons or spin–orbit coupling", "program": "dft", "known_error": "In our tests on 54 crystals with direct gaps over 1.2 eV, it missed the refractive index measured below the gap by 3% on average, while Abbe numbers were about a quarter too high, and absorption near the edge was often only half the measured."}, "notes": ["If p, d or f levels of Te form a band edge, spin–orbit coupling mixes them, which can brighten a weak or forbidden transition, though not one that parity forbids.", "The onsets share the error of HSE06's gap. We have no test on such crystals, and in our tests on nine compounds of Pd, Pt or Ir without moments, none an oxide, fluoride or chloride, HSE06 missed the measured gap by 0.3 eV on average, either way.", "The remaining notes are on the crystal's structure and ground state.", "In our tests on compounds of Rh, Ir, Pd, Pt or Au with oxygen or a halogen, the gap in r²SCAN was typically 30 to 50% narrower than HSE06's, which may itself be too wide."], "caution": "Some of these results are doubtful; see the notes after them.", "structure": {"cell": {"a": 8.417, "b": 7.208, "c": 6.479, "beta": 93.08}, "sites": [["Pd", "4c", 0.25, 0.25, 0], ["Te", "4e", 0, 0.5131, 0.25], ["O", "8f", 0.0202, 0.3226, 0.0372], ["O", "8f", 0.2163, 0.4287, 0.7677]], "relaxed_in": "r²SCAN", "starting_structure": "a calculated one from the Alexandria database"}, "values": {"refractive_index_at_long_wavelengths": 2.16, "electronic_permittivity": 4.65, "refractive_index_at_589_nm": 2.34, "refractive_index_at_589_nm_by_polarisation": {"at 41° from c": 2.24, "along b": 2.29, "at 44° from a": 2.49}, "birefringence_at_long_wavelengths": 0.182, "birefringence_at_589_nm": 0.249, "abbe_number": null, "onset_of_direct_absorption_at_1_per_μm_eV": 2.49, "onset_above_band_gap_eV": 0.08, "onset_of_direct_absorption_at_10_per_μm_eV": 2.98, "direct_absorption_at_589_nm_per_μm": 0, "efficiency_of_an_ideal_solar_cell_0.5_μm_thick_by_direct_absorption_percent": 12.2}, "ground_state": {"method": "r²SCAN", "program": "dft", "energy_above_hull_meV_per_atom": 165, "magnetic_order": "none"}, "notes_on_the_results": {"notes": ["Every transition is moved up by 1.09 eV, which makes the least direct gap 2.44 eV, as in HSE06. That is also its band gap, to within 0.02 eV.", "The transition across r²SCAN's least direct gap, at Γ, is forbidden or nearly so: its Kane energy 2|p|²/m is under 0.01 eV. The first transition at that point whose mean Kane energy is 1 eV or more lies 2.05 eV higher.", "The polarisations' onsets lie close together: their spread, from where one reaches 1 per μm to where all do, is 0.07 eV.", "Up to 9 eV, the mean ε₂, smoothed by 0.1 eV, has peaks of 5.0 at 3.4 eV, 2.9 at 4.5 eV and 4.1 at 6.5 eV.", "The mean index rises by 0.2644 from 656 to 486 nm, for an Abbe number of 5.1, which doesn't count, since the crystal absorbs at or near those wavelengths.", "Sunlight (AM1.5G) offers 7.2 mA/cm² above the band gap of 2.42 eV, of which a film 500 nm thick on a mirror, with no reflection at its front, absorbs 6.3. With only the radiative loss of a perfect absorber with that gap, a film's efficiency would be 12.2%.", "Spin–orbit coupling, which is left out, narrows the least direct gap by 0.06 eV, and may move the onsets by as much.", "The remaining notes are on the crystal's structure and ground state.", "Another structure of this formula, one built by analogy with a form of NiTeO₄, in space group P2_1/c, lies 97 meV per atom below the crystal."]}, "run_times": {"this_property": ["HSE06 single point with band energies (12 atoms, 75 k-points, bands at 6 k-points): 13 s on 16 vCPUs (AMD EPYC).", "r²SCAN single point with independent-particle optics (12 atoms, 96 k-points, 48-point k-mesh for the optics, 109 bands, k·p interpolation between the k-points): 54 s on 4 vCPUs (Intel Xeon).", "r²SCAN single point with independent-particle optics (12 atoms, 96 k-points, 1 k-point for the optics, 27 empty bands): 19 s on 4 vCPUs (Intel Xeon).", "Together these used 8.3 vCPU-minutes."]}}